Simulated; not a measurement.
{"material": "amorphous As₁₄Te₇₄Se₁₂", "nominal_atomic_percent": {"As": 14.0, "Se": 12.0, "Te": 74.0}, "how_its_cells_were_made": "A learned potential (a NEP) cooled 6 melts of about 100 atoms (starting temperature 1200 K) at 0.7 K/ps, under 0.3 GPa, and another, PET-MAD, annealed them. VASP, in r²SCAN+rVV10 without spin, then relaxed each glass's atoms and volume at 0 K. The melts were cooled under a load, which was chosen to bring six trial glasses near their measured densities. So fast a quench leaves more disorder than a real glass has, and the composition may really crystallise or unmix.", "cell": "Number 6 of 6. One cell's values scatter about the glass's.", "atoms_in_the_cell": {"As": 14, "Se": 12, "Te": 74}, "structure": {"method": "A learned potential's quench, last relaxed in r²SCAN+rVV10 by our DFT code.", "cubic_cell_side_angstrom": 15.212, "positions_angstrom": {"As": [[2.95, 2.69, 6.82], [14.92, 1.47, 6.97], [4.85, 12.09, 6.37], [11.85, 12.63, 0.23], [3.86, 8.77, 8.97], [10.87, 4.66, 15.15], [1.91, 0.48, 6.26], [9.6, 10.52, 3.29], [13.83, 2.97, 10.32], [13.33, 10.55, 3.02], [13.4, 7.61, 0.66], [7.87, 4.12, 1.57], [10.71, 5.66, 12.91], [3.68, 7.04, 12.53]], "Se": [[13.04, 5.24, 0.78], [9.8, 0.53, 4.84], [4.4, 2.42, 8.75], [5.74, 5.21, 1.93], [6.45, 11.67, 8.16], [2.36, 14.51, 8.33], [13.83, 11.36, 0.75], [8.67, 4.1, 3.83], [3.42, 9.72, 11.18], [2.79, 12.28, 7.68], [9.01, 10.7, 0.96], [13.56, 3.4, 12.7]], "Te": [[3.73, 5.92, 5.11], [9.59, 0.5, 14.18], [12.92, 14.82, 14.46], [7.61, 1.81, 4.59], [11.66, 8.48, 2.57], [9.97, 0.88, 1.81], [7.53, 2.39, 8.07], [8.64, 11.37, 6.8], [3.55, 15.17, 2.8], [5.01, 11.8, 0.95], [9.84, 9.77, 9.46], [1.03, 1.93, 10.08], [2.0, 8.57, 5.47], [12.28, 9.8, 6.05], [2.93, 4.28, 9.91], [6.68, 0.91, 2.11], [13.27, 4.36, 4.41], [1.67, 5.58, 1.74], [9.57, 12.6, 11.83], [0.81, 3.81, 13.42], [7.41, 7.75, 4.11], [6.63, 0.08, 11.51], [12.49, 0.72, 10.84], [7.49, 11.15, 12.85], [5.39, 14.64, 5.87], [11.49, 12.32, 3.72], [8.92, 7.73, 7.75], [13.58, 0.83, 4.76], [2.05, 11.14, 4.4], [9.3, 6.33, 1.24], [12.72, 1.32, 1.39], [11.92, 11.66, 12.98], [15.07, 7.5, 2.75], [4.16, 4.35, 13.15], [1.14, 12.04, 13.13], [10.02, 2.54, 11.93], [1.4, 8.02, 8.37], [10.83, 4.19, 9.46], [4.18, 3.66, 0.62], [1.07, 10.69, 10.72], [14.8, 13.55, 4.53], [1.07, 1.87, 0.1], [14.88, 7.69, 12.87], [11.49, 5.66, 6.16], [4.82, 13.27, 12.1], [4.98, 6.5, 9.73], [3.29, 0.42, 11.95], [7.7, 12.94, 1.12], [7.79, 12.33, 4.18], [11.76, 8.41, 10.9], [1.08, 13.82, 2.2], [0.2, 3.99, 6.14], [3.99, 8.23, 1.89], [3.93, 14.22, 0.17], [2.27, 10.37, 1.7], [7.08, 14.87, 8.15], [1.99, 8.04, 14.41], [6.88, 1.24, 14.04], [0.7, 14.58, 12.11], [5.83, 9.94, 3.46], [10.28, 2.31, 7.32], [4.45, 3.21, 4.76], [8.51, 5.73, 9.61], [10.66, 8.22, 13.44], [14.16, 11.34, 7.33], [0.74, 3.1, 2.69], [12.9, 12.27, 9.55], [5.98, 6.91, 6.39], [8.29, 4.56, 12.94], [5.8, 8.07, 13.71], [13.14, 7.47, 7.36], [0.59, 6.33, 10.65], [11.58, 14.62, 8.6], [7.14, 8.78, 11.31]]}}, "density": {"method": "The volume that VASP's r²SCAN+rVV10 gave after the learned potential's quench.", "known_error": "It was about 4% under the measured density in 32 chalcogenide glasses and films.", "g_per_cm3": 5.4}, "thermal_conductivity": {"method": "Calculated by the harmonic theory of Allen and Feldman, in r²SCAN+rVV10 without spin, by our plane-wave PAW DFT code. That relaxed the cell's atoms again at its volume, to 0.003 eV/Å, and found its force constants by perturbation theory, at 300 eV and Γ. They were interpolated to 4×4×4 wavevectors. The long-ranged forces of the Born charges are left out in this cell, where the filled and empty levels at that k-point, which may be a defect's, lie within 0.5 eV, and the levels there are smeared by 0.05 eV. A mode's diffusivity sums its couplings to the others by the heat flux, and we gave that sum's delta function a Gaussian's standard deviation of 0.26 meV, which is four spacings of the lower half of the modes. The modes have Bose–Einstein statistics, and the structure is frozen at every temperature. Anharmonicity, the long free paths of sound waves, any electrons' heat and a film's interfaces are left out.", "known_error": "It usually reads low, and it failed its check on changes. For about 35 chalcogenide glasses and films at room temperature, it gave a median of about 0.75 of the measured value, and 0.6 to 1.15 for eight in ten. Most bulk selenides read about 0.7, as did Ge₂Sb₂Te₅, the best-measured film, while one laboratory's films and two Te-rich glasses mostly read high. It followed the changes among bulk Ge–Ga–Se glasses, but among like tellurides it did worse than assuming none. Other temperatures are unchecked, and many such glasses soften or crystallise below 600 K.", "cautions": ["Some of these results are doubtful; see the notes after them."], "at_300_k_w_per_m_k": 0.134, "along_x_y_and_z_at_300_k_w_per_m_k": [0.122, 0.13, 0.151], "by_temperature_w_per_m_k": {"100 K": 0.128, "150 K": 0.132, "200 K": 0.133, "250 K": 0.134, "300 K": 0.134, "400 K": 0.135, "500 K": 0.135, "600 K": 0.135}, "notes_on_the_results": {"cautions": ["In this cell, some interpolated modes away from Γ are imaginary, and are left out."]}}, "run_times": ["r²SCAN+rVV10 relaxation, perturbation theory and Allen–Feldman sums in our DFT code (100 atoms): 3,727 s on 16 vCPUs (AMD EPYC)."]}